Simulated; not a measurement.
{"formula": "YFe4Ga8", "space_group": "I4/mmm", "property": "plasma frequency and Fermi velocity", "method": {"name": "r²SCAN", "program": "The DFT code and BoltzTraP2 26.3.1", "known_error": "In our tests on 28 metals, its plasma frequencies missed the measured ones by 13% in the median and were mostly too high, most of all in the magnets Fe and FeSn, at 1.7 and 2.6 times the measured."}, "notes": ["BoltzTraP2 interpolated the bands from 1664 irreducible k-points. The sums over the Fermi surface are at 300 K, without spin–orbit coupling, averaged over magnetic domains. The plasma frequency is Drude's, unscreened. All electrons are taken to have one mean free path λ, which isn't calculated. Correlations that make electrons heavier are left out.", "These are the figures of the magnetic order that is given, and can change much with that order.", "The remaining notes are on the crystal's structure and ground state.", "r²SCAN puts the magnetic metals Cr, Fe and Co too low in energy beside many of their compounds, so one that has been made can seem unstable, most of all where that element is among its competing phases.", "r²SCAN can give a metal moments that are too large, or that the real one lacks, and can choose the wrong order."], "caution": "The crystal's structure or ground state is in some doubt; see the notes after the results.", "structure": {"cell": {"a": 8.715, "c": 5.065}, "sites": [["Y", "2a", 0, 0, 0], ["Fe", "8f", 0.25, 0.25, 0.25], ["Ga", "8i", 0.3411, 0, 0], ["Ga", "8j", 0.2733, 0.5, 0]], "relaxed_in": "r²SCAN", "starting_structure": "a calculated one from the Alexandria database"}, "values": {"plasma_frequency_eV": 2.89, "rms_fermi_velocity_1e5_m_per_s": 3.43, "resistivity_times_mean_free_path_1e-16_ohm_m2": 21.8, "lowest_plasma_frequency_eV": 2.87, "highest_plasma_frequency_eV": 2.94, "resistivity_times_mean_free_path_along_best_axis_1e-16_ohm_m2": 21.2, "resistivity_times_mean_free_path_along_worst_axis_1e-16_ohm_m2": 22.1}, "ground_state": {"method": "r²SCAN", "program": "dft", "energy_above_hull_meV_per_atom": 21, "magnetic_order": "antiferromagnetic", "kind_of_order_is_decided_in_this_method": false}, "notes_on_the_results": {"notes": ["The plasma frequency is 2.87 eV in the ab plane and 2.94 along c, with a root mean square of 2.89. On their own k-mesh, these sums have 0.40 states per eV and atom at the Fermi level.", "The resistivity times λ is 22.1 × 10⁻¹⁶ Ω m² in the ab plane and 21.2 along c, with a harmonic mean of 21.8.", "The remaining notes are on the crystal's structure and ground state.", "The magnetic order is undecided, since the lowest states are too close to rank with confidence.", "In its magnetic order, a distortion strains the crystal by up to 0.6% and shifts atoms by up to 0.04 Å, which is averaged out in the structure that is given."]}, "run_times": {"this_property": ["r²SCAN single point with band energies, 13 runs (26 atoms, 250 k-points, spin-polarised): from 70 s (bands at 48 k-points) to 5.8 min (bands at 320 k-points) on 16 vCPUs (AMD EPYC), summing to 38 min.", "BoltzTraP2, band interpolation and Boltzmann transport, 5 runs (26 atoms, 22 bands): from 5 s (48 irreducible k-points) to 28 s (1,664 irreducible k-points) on 4 vCPUs (AMD EPYC), summing to 53 s.", "Together these used 10 vCPU-hours."]}}